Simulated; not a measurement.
{"series": "Permittivity and gap: Ruddlesden–Popper Sr₃M₂O₇, stress-free", "what_changes": "M", "about": "These values are gathered from the members' own records, and the series may have further members that aren't given here. A pair of members is compared in the methods that have both. The methods disagree on it if two put it in opposite orders, each by more than any stated margin, and it's otherwise too close to tell if one is within that margin. Signs are counted likewise. A percentage is null where the mean size is within the margin. Agreement between methods doesn't show that they're right.", "quantities": [{"quantity": "1000 over the mean static permittivity", "methods_and_checks": [{"for": ["Hf", "Sn", "Zr"], "about": "DFT in VASP at 0 K, in small ordered cells, from structures that the learned potential PET-MAD proposed. Each functional has its own relaxations. A ferroelectric cell's permittivity is that of one frozen domain. So a dopant or strain that makes it more polar can lower it here, and yet raise it at room temperature, by bringing the Curie point nearer. No such permittivity has a check against measurements. Of the checks against measurements that bear on such cells, r²SCAN+rVV10 passed 2 and missed none, as the members' records say."}, {"for": ["Ti"], "about": "DFT in VASP at 0 K, in small ordered cells, from structures that the learned potential PET-MAD proposed. Each functional has its own relaxations. A ferroelectric cell's permittivity is that of one frozen domain. So a dopant or strain that makes it more polar can lower it here, and yet raise it at room temperature, by bringing the Curie point nearer. No such permittivity has a check against measurements. Of the checks against measurements that bear on such cells, r²SCAN+rVV10 passed 2 and missed 2, as the members' records say."}], "members": [{"member": "Hf", "note": "By formal charges, its ions' shifts give a polarisation in µC/cm² of 3.8 in r²SCAN+rVV10, 5.4 in PBEsol and 5.7 in the LDA.", "r²SCAN+rVV10": 41.9, "PBEsol": 40.0, "LDA": 43.1}, {"member": "Sn", "note": "By formal charges, its ions' shifts give a polarisation in µC/cm² of 2.4 in r²SCAN+rVV10, 3.9 in PBEsol and 3.8 in the LDA.", "r²SCAN+rVV10": 63.1, "PBEsol": 61.7, "LDA": 65.3}, {"member": "Ti", "r²SCAN+rVV10": 9.9, "PBEsol": 7.2, "LDA": 11.2}, {"member": "Zr", "note": "By formal charges, its ions' shifts give a polarisation in µC/cm² of 5.4 in r²SCAN+rVV10, 6.7 in PBEsol and 7 in the LDA.", "r²SCAN+rVV10": 37.4, "PBEsol": 35.6, "LDA": 39.1}], "agreement": {"margin": 0.6, "all methods": {"on_each_member's_sign": {"agree": 4, "disagree": 0}, "on_each_pair's_order": {"agree": 6, "disagree": 0}}, "PBEsol against r²SCAN+rVV10": {"on_each_member's_sign": {"agree": 4, "disagree": 0}, "on_each_pair's_order": {"agree": 6, "disagree": 0}, "mean_difference": -1.95, "mean_absolute_difference_as_percent_of_the_mean_size": 5.1, "mean_absolute_difference_in_changes_between_members_as_percent_of_their_mean_size": 2.4}, "LDA against r²SCAN+rVV10": {"on_each_member's_sign": {"agree": 4, "disagree": 0}, "on_each_pair's_order": {"agree": 6, "disagree": 0}, "mean_difference": 1.6, "mean_absolute_difference_as_percent_of_the_mean_size": 4.2, "mean_absolute_difference_in_changes_between_members_as_percent_of_their_mean_size": 2.1}}}, {"quantity": "the permittivity between fields of ±1 MV/cm along the most polarisable axis", "methods_and_checks": [{"for": ["Hf", "Sn", "Zr"], "about": "DFT in VASP at 0 K, in small ordered cells, from structures that the learned potential PET-MAD proposed. Each functional has its own relaxations. For such cells it has no check against measurements."}, {"for": ["Ti"], "about": "DFT in VASP at 0 K, in small ordered cells, from structures that the learned potential PET-MAD proposed. Each functional has its own relaxations. Of the checks against measurements that bear on such cells, r²SCAN+rVV10 passed none and missed 1, as the members' records say."}], "members": [{"member": "Hf", "r²SCAN+rVV10": 27.4, "PBEsol": 28.7, "LDA": 26.3}, {"member": "Sn", "r²SCAN+rVV10": 17.6, "PBEsol": 17.7, "LDA": 16.6}, {"member": "Ti", "r²SCAN+rVV10": 113.0, "PBEsol": 136.0, "LDA": 106.0}, {"member": "Zr", "r²SCAN+rVV10": 30.9, "PBEsol": 32.4, "LDA": 29.1}], "agreement": {"margin": 3.2, "all methods": {"on_each_member's_sign": {"agree": 4, "disagree": 0}, "on_each_pair's_order": {"agree": 5, "disagree": 0, "too_close_to_tell": 1}}, "PBEsol against r²SCAN+rVV10": {"on_each_member's_sign": {"agree": 4, "disagree": 0}, "on_each_pair's_order": {"agree": 6, "disagree": 0}, "mean_difference": 6.47, "mean_absolute_difference_as_percent_of_the_mean_size": 13.7, "mean_absolute_difference_in_changes_between_members_as_percent_of_their_mean_size": 23.8}, "LDA against r²SCAN+rVV10": {"on_each_member's_sign": {"agree": 4, "disagree": 0}, "on_each_pair's_order": {"agree": 5, "disagree": 0, "too_close_to_tell": 1}, "mean_difference": -2.72, "mean_absolute_difference_as_percent_of_the_mean_size": 5.8, "mean_absolute_difference_in_changes_between_members_as_percent_of_their_mean_size": 6.5}}}, {"quantity": "the gap, in eV", "methods_and_checks": ["DFT in VASP at 0 K, in small ordered cells, from structures that the learned potential PET-MAD proposed. Each functional has its own relaxations, but for the hybrids and any G₀W₀, which are on the r²SCAN+rVV10 structures. Of the checks against measurements that bear on such cells, HSE06 passed 1 and missed none, as the members' records say."], "members": [{"member": "Hf", "r²SCAN+rVV10": 4.79, "PBEsol": 4.2, "LDA": 4.17, "HSE06": 5.87, "dielectric-dependent hybrid": 6.5}, {"member": "Sn", "r²SCAN+rVV10": 3.21, "PBEsol": 2.47, "LDA": 2.74, "HSE06": 4.21, "dielectric-dependent hybrid": 4.86}, {"member": "Ti", "r²SCAN+rVV10": 2.35, "PBEsol": 1.92, "LDA": 1.91, "HSE06": 3.47, "dielectric-dependent hybrid": 3.61}, {"member": "Zr", "r²SCAN+rVV10": 4.34, "PBEsol": 3.78, "LDA": 3.8, "HSE06": 5.4, "dielectric-dependent hybrid": 5.96}], "agreement": {"margin": 0.02, "all methods": {"on_each_member's_sign": {"agree": 4, "disagree": 0}, "on_each_pair's_order": {"agree": 6, "disagree": 0}}, "PBEsol against r²SCAN+rVV10": {"on_each_member's_sign": {"agree": 4, "disagree": 0}, "on_each_pair's_order": {"agree": 6, "disagree": 0}, "mean_difference": -0.58, "mean_absolute_difference_as_percent_of_the_mean_size": 15.8, "mean_absolute_difference_in_changes_between_members_as_percent_of_their_mean_size": 11.4}, "LDA against r²SCAN+rVV10": {"on_each_member's_sign": {"agree": 4, "disagree": 0}, "on_each_pair's_order": {"agree": 6, "disagree": 0}, "mean_difference": -0.518, "mean_absolute_difference_as_percent_of_the_mean_size": 14.1, "mean_absolute_difference_in_changes_between_members_as_percent_of_their_mean_size": 7.2}, "HSE06 against r²SCAN+rVV10": {"on_each_member's_sign": {"agree": 4, "disagree": 0}, "on_each_pair's_order": {"agree": 6, "disagree": 0}, "mean_difference": 1.07, "mean_absolute_difference_as_percent_of_the_mean_size": 29.0, "mean_absolute_difference_in_changes_between_members_as_percent_of_their_mean_size": 4.5}, "dielectric-dependent hybrid against r²SCAN+rVV10": {"on_each_member's_sign": {"agree": 4, "disagree": 0}, "on_each_pair's_order": {"agree": 6, "disagree": 0}, "mean_difference": 1.56, "mean_absolute_difference_as_percent_of_the_mean_size": 42.5, "mean_absolute_difference_in_changes_between_members_as_percent_of_their_mean_size": 16.3}}}]}